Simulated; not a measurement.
{"material": "amorphous SiO₂/largely crystalline HfO₂ with an oxide layer of 50% Bi and 50% Rb", "family": "dipole layers between amorphous silica and largely crystalline hafnia", "design": {"dopant": "Rb", "codopant": "Bi", "share": 50}, "added_cations_1e14_per_cm2": {"Bi": 3.63, "Rb": 3.63}, "method": "Learned potentials made this structure. NEP89 quenched the two films, and PET-MAD relaxed them, and then, with every mass set to 25 u, melted the middle of the stack at 5000 K, held it at 3200 K for 4.5 ps, cooled it to 1400 K in 9 ps and then to 100 K, and relaxed it. r²SCAN at 500 eV (PAW, Γ point, dipole correction) then relaxed it for up to 12 steps, towards 0.12 eV/Å. Atoms tagged 0 stayed where the potentials put them, and those tagged 2 moved as one body. The undoped stacks' and crystalline oxides' values were calculated beforehand in the DFT code, with the same PAW files. A threshold shift is the vacuum step of a blank, which is the same stack with a layer of HfO₂, less this stack's.", "check_against_measurements": "This method missed its check: for six elements, differences between mean shifts were 0.32 V off, where 0.25 was allowed and predicting no change gives 0.44. That supports a large change's direction, and not its size. The other quantities are unchecked. No measured shift was compared for Bi. No measured shift was compared for Rb.", "limits": "There is no silicon channel, gate metal or fixed charge, and the layer was put at the interface by hand. The potentials have no explicit long-range electrostatics. PET-MAD's energies favour large dipoles more than r²SCAN's do, so it probably exaggerates differences between layers. The slab's free faces can set its gap. The melt's height is fixed by an assumed volume for each oxide, which the added thickness mostly repeats.", "note": "This is one small glass. Its step scatters from glass to glass by 0.6 to 1.2 V, depending on the layer, so only the mean of many is a prediction. A state's shares are as the DFT code divides it among the atoms, and another division would give other shares.", "zero_of_the_shifts": "The blank only adds HfO₂ to HfO₂, which should shift nothing, yet its vacuum step lies 0.26 ± 0.05 V from that of the stack with no layer, for an unknown cause. So the zero of these shifts is unsure by about that much, and those from the blank were mostly more negative than the measured ones.", "threshold_shift_of_all_cells_V": {"mean": -1.422, "standard_error": 0.084, "cells": 125, "mean_from_the_stack_with_no_layer": -1.171}, "r2SCAN": {"vacuum_step_hafnia_less_silica_eV": -0.278, "slab_gap_eV": 3.631, "highest_filled_state_shares": {"O": 0.9, "Si": 0.0, "Hf": 0.04, "Bi": 0.05, "Rb": 0.0}, "lowest_empty_state_shares": {"O": 0.45, "Si": 0.01, "Hf": 0.04, "Bi": 0.47, "Rb": 0.02}, "threshold_shift_V": -0.606, "largest_force_left_eV_per_angstrom": 0.227, "dopants": {"Bi": {"effective_coordination_number": 3.88, "oxygen_bond_angstrom": 2.173, "share_of_its_oxygens_on_Si": 0.0, "share_of_its_oxygens_on_Hf": 0.92}, "Rb": {"effective_coordination_number": 5.36, "oxygen_bond_angstrom": 3.013, "share_of_its_oxygens_on_Si": 0.45, "share_of_its_oxygens_on_Hf": 0.55}}, "Si_O_Si_bridges": 47, "oxygens_on_one_Si": 2, "O_O_bonds": 0}, "structure_from_the_learned_potentials": {"cell_angstrom": [10.5, 10.5, 30.0], "elements": "O Si O O O O Si O O O Si O O Si O O Si Si Si O O Si O O O Si Si O Si O O O Si O O Si Si O O Si O Si O Si O O O O Si Si O O Si O O Si O O Si O O O O O O O Si O O O Si O O O Hf O O O O O Hf O O Hf O O Hf O O O Hf O O O Hf O O O Hf O Hf O O O O O O O O O O O Hf O O Hf Hf Hf O O Hf O O Hf Hf Hf Hf Hf Hf Hf O O O Hf Hf Hf O O O O O O Hf O Bi O O O Rb Bi Rb Bi O O O O Bi Rb Rb O", "tags": "0100100010110011011101001011001101001001100010000001001000010111011011111122122211121122122121122121112221121222221121222221212221111111211112121111111111111111", "positions_angstrom": [[7.891, 5.193, 6.605], [9.327, 1.784, 10.632], [6.822, 0.282, 8.334], [1.609, 0.13, 8.285], [1.838, 1.464, 10.545], [0.536, 1.276, 6.163], [8.693, 3.921, 7.269], [8.406, 7.182, 8.306], [2.731, 9.15, 12.224], [0.491, 7.145, 8.198], [9.015, 4.6, 10.37], [7.806, 1.84, 10.139], [2.058, 3.404, 5.655], [9.74, 7.282, 9.244], [9.824, 6.028, 10.355], [6.987, 8.812, 10.188], [4.563, 2.6, 8.543], [1.678, 9.828, 13.312], [3.748, 4.052, 11.04], [7.565, 4.756, 11.01], [5.439, 8.671, 8.038], [9.564, 9.391, 11.711], [3.94, 5.146, 5.516], [1.858, 6.798, 5.925], [3.103, 5.348, 10.276], [4.308, 0.776, 6.214], [6.179, 5.56, 11.074], [0.262, 9.137, 12.77], [6.03, 9.64, 9.188], [7.02, 7.79, 6.132], [5.438, 9.136, 12.324], [3.949, 0.74, 12.046], [7.302, 1.797, 8.6], [9.83, 8.584, 10.278], [4.41, 7.724, 5.77], [0.564, 7.515, 6.602], [6.768, 8.41, 11.745], [9.622, 7.086, 5.974], [4.414, 2.258, 5.466], [2.618, 1.631, 11.954], [9.487, 0.521, 11.617], [1.221, 1.483, 9.087], [6.127, 2.892, 8.641], [3.434, 6.524, 6.252], [5.095, 4.568, 11.773], [3.928, 3.719, 7.589], [5.436, 10.142, 5.857], [4.317, 1.161, 7.806], [8.194, 6.815, 6.725], [3.628, 3.622, 6.0], [8.135, 2.38, 7.316], [4.363, 5.291, 14.769], [0.884, 2.815, 6.584], [3.536, 6.479, 7.862], [10.122, 1.451, 9.278], [1.424, 10.497, 6.663], [8.848, 4.271, 8.829], [2.868, 0.084, 5.927], [5.616, 8.594, 6.421], [9.729, 3.315, 11.13], [0.703, 9.109, 6.344], [6.538, 6.84, 11.99], [2.821, 3.274, 12.171], [4.808, 10.239, 10.039], [10.112, 3.799, 6.495], [3.98, 2.826, 10.014], [3.977, 6.581, 9.462], [1.507, 2.741, 8.1], [5.533, 6.012, 9.646], [8.184, 8.858, 12.42], [4.11, 9.587, 11.392], [3.825, 7.92, 10.356], [1.596, 0.998, 13.07], [8.289, 6.302, 18.885], [10.119, 0.645, 23.005], [8.372, 10.029, 22.718], [10.14, 0.928, 20.79], [6.62, 9.707, 24.53], [8.37, 7.305, 22.526], [8.367, 2.056, 22.518], [10.074, 4.953, 19.066], [1.375, 3.796, 18.814], [6.429, 5.138, 17.043], [4.868, 8.56, 24.107], [10.101, 6.157, 20.816], [3.141, 5.354, 17.159], [1.368, 8.561, 24.11], [1.368, 4.783, 22.72], [1.724, 6.644, 15.218], [4.868, 10.03, 22.715], [8.368, 3.307, 24.104], [6.608, 8.722, 20.605], [8.369, 4.78, 22.718], [10.278, 5.683, 17.117], [8.35, 7.549, 20.445], [3.12, 2.014, 24.474], [3.123, 7.266, 24.483], [1.655, 1.031, 18.796], [6.619, 5.894, 23.009], [3.164, 0.893, 20.889], [6.54, 10.169, 19.057], [1.726, 8.796, 18.527], [4.866, 4.782, 22.719], [6.615, 7.266, 24.478], [6.618, 2.015, 24.472], [3.114, 8.738, 20.738], [6.822, 9.821, 16.926], [4.865, 7.307, 22.523], [3.102, 3.406, 20.675], [4.866, 2.056, 22.518], [10.115, 2.013, 24.477], [1.368, 10.031, 22.717], [3.118, 0.645, 23.003], [1.365, 7.309, 22.528], [1.402, 6.327, 18.908], [8.351, 2.33, 20.358], [8.37, 8.559, 24.109], [3.124, 4.871, 19.238], [3.117, 9.707, 24.53], [1.365, 2.058, 22.52], [4.867, 3.307, 24.104], [10.12, 9.706, 24.534], [10.116, 7.264, 24.486], [1.426, 7.609, 20.43], [10.118, 5.897, 23.012], [1.362, 2.34, 20.355], [1.367, 3.309, 24.106], [6.62, 0.644, 23.002], [3.117, 5.897, 23.011], [0.973, 7.205, 17.002], [10.178, 8.674, 20.451], [10.106, 3.422, 20.539], [6.633, 3.44, 20.612], [6.621, 4.932, 19.141], [4.885, 7.617, 20.424], [4.89, 2.311, 20.391], [6.618, 4.455, 24.532], [8.238, 8.852, 18.805], [8.162, 1.038, 18.814], [8.351, 3.774, 18.767], [6.606, 6.18, 20.857], [10.118, 4.454, 24.534], [3.183, 10.168, 19.268], [3.116, 4.455, 24.534], [8.025, 8.048, 16.867], [4.804, 8.961, 18.816], [4.859, 6.284, 18.908], [4.837, 0.973, 18.809], [4.794, 9.876, 14.931], [10.137, 10.211, 18.933], [6.846, 2.44, 16.672], [4.942, 6.413, 16.527], [2.028, 9.6, 14.821], [10.046, 8.581, 16.724], [6.558, 0.906, 20.834], [3.112, 6.168, 20.858], [2.471, 4.728, 15.261], [1.53, 6.642, 12.199], [1.094, 1.265, 16.046], [4.846, 3.747, 18.884]]}, "structure_after_r2SCAN": {"cell_angstrom": [10.5, 10.5, 30.0], "elements": "O Si O O O O Si O O O Si O O Si O O Si Si Si O O Si O O O Si Si O Si O O O Si O O Si Si O O Si O Si O Si O O O O Si Si O O Si O O Si O O Si O O O O O O O Si O O O Si O O O Hf O O O O O Hf O O Hf O O Hf O O O Hf O O O Hf O O O Hf O Hf O O O O O O O O O O O Hf O O Hf Hf Hf O O Hf O O Hf Hf Hf Hf Hf Hf Hf O O O Hf Hf Hf O O O O O O Hf O Bi O O O Rb Bi Rb Bi O O O O Bi Rb Rb O", "tags": "0100100010110011011101001011001101001001100010000001001000010111011011111122122211121122122121122121112221121222221121222221212221111111211112121111111111111111", "positions_angstrom": [[7.891, 5.193, 6.605], [9.317, 1.794, 10.641], [6.822, 0.282, 8.334], [1.609, 0.13, 8.285], [1.87, 1.436, 10.529], [0.536, 1.276, 6.163], [8.693, 3.921, 7.269], [8.406, 7.182, 8.306], [2.877, 9.256, 12.238], [0.491, 7.145, 8.198], [8.999, 4.614, 10.373], [7.801, 1.842, 10.136], [2.058, 3.404, 5.655], [9.74, 7.282, 9.244], [9.809, 6.042, 10.36], [6.994, 8.833, 10.195], [4.563, 2.6, 8.543], [1.725, 9.852, 13.277], [3.743, 4.061, 11.019], [7.55, 4.782, 11.018], [5.439, 8.671, 8.038], [9.607, 9.388, 11.664], [3.94, 5.146, 5.516], [1.858, 6.798, 5.925], [3.073, 5.29, 10.208], [4.308, 0.776, 6.214], [6.153, 5.577, 11.058], [0.359, 9.143, 12.648], [6.03, 9.64, 9.188], [7.02, 7.79, 6.132], [5.56, 9.264, 12.399], [4.034, 0.926, 12.08], [7.302, 1.797, 8.6], [9.83, 8.617, 10.214], [4.41, 7.724, 5.77], [0.564, 7.515, 6.602], [6.809, 8.439, 11.756], [9.622, 7.086, 5.974], [4.414, 2.258, 5.466], [2.617, 1.676, 11.937], [9.466, 0.522, 11.62], [1.221, 1.483, 9.087], [6.127, 2.892, 8.641], [3.434, 6.524, 6.252], [5.053, 4.623, 11.792], [3.928, 3.719, 7.589], [5.436, 10.142, 5.857], [4.317, 1.161, 7.806], [8.194, 6.815, 6.725], [3.628, 3.622, 6.0], [8.135, 2.38, 7.316], [4.545, 3.51, 14.613], [0.884, 2.815, 6.584], [3.536, 6.479, 7.862], [10.126, 1.465, 9.293], [1.424, 10.497, 6.663], [8.848, 4.271, 8.829], [2.868, 0.084, 5.927], [5.616, 8.594, 6.421], [9.704, 3.325, 11.139], [0.703, 9.109, 6.344], [6.48, 6.876, 11.98], [2.747, 3.319, 12.122], [4.825, 10.248, 10.073], [10.112, 3.799, 6.495], [4.013, 2.811, 10.028], [3.973, 6.54, 9.452], [1.507, 2.741, 8.1], [5.539, 5.939, 9.601], [8.263, 8.8, 12.394], [4.255, 9.848, 11.56], [3.843, 7.828, 10.347], [1.62, 1.011, 13.04], [8.602, 4.83, 18.49], [10.375, -0.828, 22.653], [8.628, 8.555, 22.366], [10.379, -0.546, 20.417], [6.876, 8.233, 24.178], [8.626, 5.832, 22.174], [8.623, 0.582, 22.167], [10.351, 3.475, 18.756], [1.642, 2.292, 18.464], [6.738, 3.606, 16.69], [5.125, 7.086, 23.755], [10.31, 4.682, 20.498], [3.27, 4.028, 16.863], [1.624, 7.088, 23.759], [1.624, 3.309, 22.369], [2.182, 5.559, 14.957], [5.124, 8.556, 22.364], [8.624, 1.833, 23.753], [6.855, 7.246, 20.252], [8.626, 3.307, 22.366], [10.735, 4.078, 16.714], [8.611, 6.066, 20.096], [3.376, 0.541, 24.122], [3.38, 5.792, 24.131], [1.893, -0.459, 18.474], [6.875, 4.421, 22.658], [3.431, -0.569, 20.536], [6.79, 8.677, 18.7], [2.02, 7.286, 18.161], [5.123, 3.308, 22.367], [6.872, 5.793, 24.126], [6.874, 0.541, 24.12], [3.371, 7.284, 20.405], [7.018, 8.295, 16.588], [5.121, 5.833, 22.171], [3.364, 1.944, 20.333], [5.123, 0.582, 22.166], [10.371, 0.54, 24.125], [1.624, 8.557, 22.366], [3.374, -0.828, 22.652], [1.622, 5.835, 22.176], [1.588, 4.832, 18.67], [8.612, 0.837, 19.995], [8.626, 7.085, 23.757], [3.384, 3.401, 18.897], [3.374, 8.234, 24.179], [1.621, 0.584, 22.169], [5.123, 1.833, 23.752], [10.376, 8.232, 24.182], [10.372, 5.79, 24.135], [1.684, 6.162, 20.134], [10.374, 4.423, 22.66], [1.628, 0.86, 20.023], [1.623, 1.835, 23.755], [6.877, -0.83, 22.651], [3.374, 4.423, 22.659], [1.295, 5.738, 16.768], [10.44, 7.205, 20.093], [10.374, 1.959, 20.202], [6.897, 1.962, 20.234], [6.911, 3.431, 18.772], [5.141, 6.134, 20.064], [5.148, 0.837, 20.039], [6.874, 2.981, 24.18], [8.487, 7.37, 18.452], [8.406, -0.441, 18.436], [8.65, 2.278, 18.404], [6.89, 4.701, 20.477], [10.374, 2.98, 24.182], [3.434, 8.706, 18.928], [3.373, 2.981, 24.182], [8.257, 6.542, 16.523], [5.035, 7.475, 18.459], [5.149, 4.795, 18.532], [5.081, -0.5, 18.441], [4.465, 8.407, 15.214], [10.39, 8.722, 18.54], [6.56, 0.915, 16.226], [5.206, 4.825, 16.165], [1.999, 9.526, 14.772], [10.304, 7.003, 16.388], [6.813, -0.567, 20.468], [3.398, 4.711, 20.498], [2.533, 3.474, 14.933], [1.677, 6.608, 12.312], [0.36, 0.808, 16.237], [5.093, 2.267, 18.514]]}, "run_times": ["melt and quench of 2 cells with the learned potential PET-MAD, 64 runs (160 atoms): 1,852 to 6,949 s each on 4 vCPUs (AMD EPYC, Intel Xeon).", "r²SCAN relaxation, 125 runs (160 atoms): 99 to 931 s each on 16 vCPUs (AMD EPYC, Intel Xeon).", "HSE06 single point, 3 runs (160 atoms): 389 to 431 s each on 16 vCPUs (AMD EPYC)."]}